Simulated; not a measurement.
{"formula": "BaSnO2", "space_group": "P2_1/c", "property": "refractive index and optical absorption", "method": {"name": "r²SCAN by independent particles, moved to HSE06's gap, without excitons, local fields, phonons or spin–orbit coupling", "program": "dft", "known_error": "In our tests on 54 crystals with direct gaps over 1.2 eV, it missed the refractive index measured below the gap by 3% on average, while Abbe numbers were about a quarter too high, and absorption near the edge was often only half the measured."}, "notes": ["The onsets share the error of HSE06's gap. In our tests on 31 oxides and halides of Zn, Cd, Ga, In, Ge, Sn or Sb, HSE06's gap was nearly always narrower than the measured one, by 0.55 eV on average.", "Coordinates of k are in the reciprocal axes of the conventional cell.", "The remaining notes are on the crystal's structure and ground state.", "The gap in r²SCAN is typically 20 to 30% too narrow, by our tests."], "structure": {"cell": {"a": 5.268, "b": 11.015, "c": 5.464, "beta": 92.37}, "sites": [["Ba", "4e", 0.0149, 0.1263, 0.2418], ["Sn", "4e", 0.4893, 0.6285, 0.7556], ["O", "4e", 0.1221, 0.1288, 0.7329], ["O", "4e", 0.448, 0.6979, 0.1063]], "relaxed_in": "r²SCAN", "starting_structure": "a calculated one from the Open Quantum Materials Database"}, "values": {"refractive_index_at_long_wavelengths": 2.23, "electronic_permittivity": 4.97, "refractive_index_at_589_nm": 2.44, "refractive_index_at_589_nm_by_polarisation": {"along a": 2.31, "along b": 2.4, "along c": 2.59}, "birefringence_at_long_wavelengths": 0.092, "birefringence_at_589_nm": 0.284, "abbe_number": null, "onset_of_direct_absorption_at_1_per_μm_eV": 2.26, "onset_above_band_gap_eV": 0.05, "onset_of_direct_absorption_at_10_per_μm_eV": 3.03, "direct_absorption_at_589_nm_per_μm": 0, "efficiency_of_an_ideal_solar_cell_0.5_μm_thick_by_direct_absorption_percent": 16.5}, "ground_state": {"method": "r²SCAN", "program": "dft", "energy_above_hull_meV_per_atom": 89, "magnetic_order": "none"}, "notes_on_the_results": {"notes": ["Every transition is moved up by 0.40 eV, which makes the least direct gap 2.23 eV, as in HSE06. That is also its band gap, to within 0.02 eV.", "The transition across r²SCAN's least direct gap, at the zone-boundary point k = (0.5, 0, 0), is allowed: its Kane energy 2|p|²/m is 1.27 eV, as a mean over polarisations.", "Some polarisation reaches 1 per μm at 2.23 eV, and at 3.16 eV all of them do, a spread of 0.93 eV. The first polarisation lies nearly perpendicular to the ab plane and the last along a, 81° apart.", "Up to 9 eV, the mean ε₂, smoothed, has peaks of 4.1 at 3.8 eV and 4.6 at 5.8 eV.", "The mean index rises by 0.1747 from 656 to 486 nm, for an Abbe number of 8.2, which doesn't count, since the crystal absorbs at or near those wavelengths.", "Sunlight (AM1.5G) offers 10.3 mA/cm² above the band gap of 2.22 eV, of which a film 500 nm thick on a mirror, with no reflection at its front, absorbs 9.4. With only the radiative loss of a perfect absorber with that gap, a film's efficiency would be 16.5%."]}, "run_times": {"this_property": ["HSE06 single point with band energies (16 atoms, 30 k-points, bands at 3 k-points): 25 s on 16 vCPUs (AMD EPYC).", "r²SCAN single point with independent-particle optics, 2 runs (16 atoms, 60 k-points): 37 s (1 k-point for the optics, 46 empty bands) and 12 min (82 empty bands) on 4 vCPUs (Intel Xeon).", "Together these used 56 vCPU-minutes."]}}